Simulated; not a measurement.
{"material": "amorphous SiO₂/largely crystalline HfO₂ with an oxide layer of 50% Ga and 50% Tc", "family": "dipole layers between amorphous silica and largely crystalline hafnia", "design": {"dopant": "Ga", "codopant": "Tc", "share": 50}, "added_cations_1e14_per_cm2": {"Ga": 3.63, "Tc": 3.63}, "method": "Learned potentials made this structure. NEP89 quenched the two films, and PET-MAD relaxed them, and then, with every mass set to 25 u, melted the middle of the stack at 5000 K, held it at 3200 K for 4.5 ps, cooled it to 1400 K in 9 ps and then to 100 K, and relaxed it. r²SCAN at 500 eV (PAW, Γ point, dipole correction) then relaxed it for up to 12 steps, towards 0.12 eV/Å. Atoms tagged 0 stayed where the potentials put them, and those tagged 2 moved as one body. The undoped stacks' and crystalline oxides' values were calculated beforehand in the DFT code, with the same PAW files. A threshold shift is the vacuum step of a blank, which is the same stack with a layer of HfO₂, less this stack's. In trials with Tc alone, no chain of bonds joined the silica to the hafnia in 8 of 11 cells. The shift of such a cell is that of two separate faces with the oxide between them, and not of a bonded gate stack.", "check_against_measurements": "This method missed its check: for six elements, differences between mean shifts were 0.32 V off, where 0.25 was allowed and predicting no change gives 0.44. That supports a large change's direction, and not its size. The other quantities are unchecked. No measured shift was compared for Ga. No measured shift was compared for Tc.", "limits": "There is no silicon channel, gate metal or fixed charge, and the layer was put at the interface by hand. The potentials have no explicit long-range electrostatics. PET-MAD's energies favour large dipoles more than r²SCAN's do, so it probably exaggerates differences between layers. The slab's free faces can set its gap. The melt's height is fixed by an assumed volume for each oxide, which the added thickness mostly repeats.", "note": "This is one small glass. Its step scatters from glass to glass by 0.6 to 1.2 V, depending on the layer, so only the mean of many is a prediction. A state's shares are as the DFT code divides it among the atoms, and another division would give other shares.", "zero_of_the_shifts": "The blank only adds HfO₂ to HfO₂, which should shift nothing, yet its vacuum step lies 0.26 ± 0.05 V from that of the stack with no layer, for an unknown cause. So the zero of these shifts is unsure by about that much, and those from the blank were mostly more negative than the measured ones. This layer's mean shift is negative from the blank and positive from the stack with no layer, so the calculation doesn't show which way it moves a threshold.", "threshold_shift_of_all_cells_V": {"mean": -0.066, "standard_error": 0.079, "cells": 108, "mean_from_the_stack_with_no_layer": 0.228}, "r2SCAN": {"vacuum_step_hafnia_less_silica_eV": -1.954, "slab_gap_eV": 1.709, "highest_filled_state_shares": {"Si": 0.02, "O": 0.96, "Hf": 0.0, "Tc": 0.0, "Ga": 0.02}, "lowest_empty_state_shares": {"Si": 0.0, "O": 0.49, "Hf": 0.01, "Tc": 0.48, "Ga": 0.02}, "threshold_shift_V": 0.427, "largest_force_left_eV_per_angstrom": 0.484, "dopants": {"Ga": {"effective_coordination_number": 4.14, "oxygen_bond_angstrom": 1.866, "share_of_its_oxygens_on_Si": 0.35, "share_of_its_oxygens_on_Hf": 0.47}, "Tc": {"effective_coordination_number": 3.87, "oxygen_bond_angstrom": 1.715, "share_of_its_oxygens_on_Si": 0.06, "share_of_its_oxygens_on_Hf": 0.29}}, "Si_O_Si_bridges": 44, "oxygens_on_one_Si": 8, "O_O_bonds": 0}, "structure_from_the_learned_potentials": {"cell_angstrom": [10.5, 10.5, 31.0], "elements": "Si Si O O Si O Si O Si Si O O O O O O Si O O Si O O Si O O O O O Si O O O O Si O O Si Si O O Si O Si Si O O Si Si O O O O O O Si O O O O O O O Si O O Si O Si Si O O Si O O O Hf Hf O Hf Hf O Hf Hf O O O O O O Hf O O O O O O O O O Hf Hf O O O Hf Hf O O O Hf O O O O Hf O Hf O O Hf Hf O Hf Hf Hf Hf O O O O O Hf O Hf O O O O O Hf O O O Hf O Tc O O Ga O O O Tc O Ga O O O O Tc O O O O Ga O O Ga Tc O O O", "tags": "1010111100011110001000011011000000011001111000111010100111000110000100011122122211121221221112212221211211121222212111221211212111222211212111221111111111111111111111111111", "positions_angstrom": [[0.768, 3.872, 12.191], [3.743, 7.962, 6.417], [7.663, 7.842, 15.554], [6.683, 7.696, 8.312], [9.056, 6.058, 12.093], [1.174, 7.755, 9.759], [7.698, 7.932, 13.953], [2.722, 5.633, 9.473], [7.82, 4.75, 7.47], [2.595, 2.684, 7.746], [5.491, 1.182, 6.583], [1.281, 0.602, 14.665], [4.868, 5.256, 12.706], [6.242, 1.302, 12.69], [6.319, 9.844, 10.521], [7.615, 5.301, 8.988], [2.109, 6.927, 8.726], [10.08, 1.79, 8.583], [6.032, 6.703, 10.729], [6.416, 6.373, 9.196], [4.412, 10.348, 8.545], [3.906, 3.559, 8.066], [4.159, 0.345, 7.009], [9.925, 0.568, 12.723], [6.34, 7.27, 13.312], [9.396, 4.462, 7.307], [4.031, 2.734, 12.892], [4.335, 1.037, 10.886], [6.806, 7.455, 6.7], [1.114, 6.364, 7.594], [6.284, 1.548, 9.08], [2.072, 2.208, 9.183], [2.573, 7.153, 5.565], [4.028, 4.717, 9.187], [5.128, 5.672, 8.534], [0.288, 3.138, 10.819], [10.048, 7.943, 9.848], [6.64, 1.864, 7.514], [7.368, 5.939, 6.445], [2.282, 4.462, 12.158], [0.094, 1.406, 13.95], [10.272, 5.091, 12.449], [0.228, 10.084, 11.688], [9.496, 8.738, 6.772], [3.752, 9.564, 6.117], [1.523, 3.654, 7.073], [4.642, 1.294, 12.476], [0.639, 1.928, 9.806], [4.392, 3.999, 10.571], [0.493, 5.216, 5.377], [7.613, 5.28, 12.143], [6.892, 3.44, 7.237], [0.6, 2.837, 13.424], [9.544, 8.254, 8.333], [1.056, 6.641, 6.002], [9.34, 6.695, 10.606], [9.686, 9.184, 10.84], [0.888, 0.564, 10.598], [3.296, 7.754, 7.981], [2.926, 1.389, 6.856], [8.011, 1.134, 7.117], [1.35, 9.225, 12.441], [3.868, 4.123, 12.101], [10.473, 7.84, 5.82], [5.292, 7.533, 6.084], [9.605, 1.288, 7.089], [10.063, 10.273, 6.707], [5.335, 0.414, 9.774], [0.107, 3.94, 6.369], [7.954, 8.522, 6.23], [10.096, 2.412, 5.98], [6.184, 6.078, 12.229], [2.051, 9.199, 17.961], [8.607, 9.2, 21.662], [2.01, 4.012, 23.806], [8.73, 0.511, 25.188], [7.981, 7.877, 17.503], [4.729, 7.517, 23.612], [3.483, 0.513, 25.197], [6.144, 2.263, 24.087], [8.644, 5.802, 21.533], [1.83, 9.363, 20.178], [1.83, 2.209, 20.342], [9.981, 4.015, 23.602], [0.794, 7.52, 20.014], [9.98, 0.514, 23.606], [4.779, 2.266, 25.564], [5.82, 9.283, 21.935], [4.729, 0.517, 23.61], [0.897, 5.763, 24.088], [0.294, 1.774, 17.611], [5.864, 7.556, 20.065], [0.646, 2.187, 21.968], [9.978, 7.514, 23.602], [2.01, 7.515, 23.807], [10.483, 4.707, 15.878], [10.028, 2.266, 25.562], [7.588, 9.264, 25.611], [7.587, 5.759, 25.616], [7.11, 9.44, 20.208], [6.144, 9.263, 24.09], [8.978, 7.169, 13.274], [5.368, 4.61, 19.682], [2.337, 2.264, 25.623], [9.772, 7.528, 21.414], [9.72, 0.471, 21.521], [0.589, 3.948, 20.12], [2.338, 9.264, 25.622], [0.645, 9.266, 21.913], [3.482, 7.513, 25.199], [7.259, 0.513, 23.796], [4.729, 4.021, 23.612], [2.009, 0.513, 23.809], [3.324, 9.152, 21.516], [0.897, 2.263, 24.091], [5.847, 2.411, 21.909], [7.191, 5.748, 20.083], [5.918, 5.713, 21.895], [10.029, 9.26, 25.562], [8.733, 7.51, 25.188], [9.601, 3.954, 21.517], [7.586, 2.261, 25.611], [4.459, 0.533, 21.464], [4.488, 7.463, 21.523], [0.896, 9.262, 24.09], [1.833, 5.718, 20.278], [7.26, 4.013, 23.797], [3.401, 7.116, 19.616], [6.932, 9.29, 18.217], [3.125, 3.893, 19.815], [7.256, 7.511, 23.804], [3.482, 4.013, 25.198], [10.028, 5.761, 25.559], [8.732, 4.011, 25.187], [0.62, 5.796, 21.938], [8.646, 2.195, 21.946], [4.779, 5.764, 25.574], [5.653, 3.054, 17.57], [2.336, 5.764, 25.618], [4.501, 4.048, 21.516], [7.877, 3.795, 20.186], [6.704, 6.37, 18.035], [4.781, 9.266, 25.568], [6.142, 5.761, 24.095], [9.373, 9.916, 17.103], [10.446, 5.61, 17.291], [9.176, 5.064, 18.281], [8.466, 7.557, 19.663], [4.918, 6.896, 18.476], [4.181, 5.416, 17.352], [5.886, 0.67, 20.106], [2.655, 8.754, 15.173], [3.254, 9.293, 16.717], [8.346, 0.607, 20.019], [2.363, 10.0, 13.698], [9.416, 1.591, 15.098], [8.078, 1.823, 17.527], [3.295, 5.724, 21.74], [4.558, 8.235, 17.17], [9.432, 1.116, 16.864], [3.016, 2.908, 17.574], [1.486, 5.53, 18.108], [3.312, 2.309, 21.743], [3.853, 0.337, 16.598], [6.948, 10.25, 12.151], [3.993, 0.102, 13.351], [7.762, 9.466, 13.48], [7.244, 2.064, 20.624], [4.3, 3.86, 18.129], [3.074, 0.571, 19.913], [0.603, 0.493, 20.008], [10.05, 7.274, 16.974]]}, "structure_after_r2SCAN": {"cell_angstrom": [10.5, 10.5, 31.0], "elements": "Si Si O O Si O Si O Si Si O O O O O O Si O O Si O O Si O O O O O Si O O O O Si O O Si Si O O Si O Si Si O O Si Si O O O O O O Si O O O O O O O Si O O Si O Si Si O O Si O O O Hf Hf O Hf Hf O Hf Hf O O O O O O Hf O O O O O O O O O Hf Hf O O O Hf Hf O O O Hf O O O O Hf O Hf O O Hf Hf O Hf Hf Hf Hf O O O O O Hf O Hf O O O O O Hf O O O Hf O Tc O O Ga O O O Tc O Ga O O O O Tc O O O O Ga O O Ga Tc O O O", "tags": "1010111100011110001000011011000000011001111000111010100111000110000100011122122211121221221112212221211211121222212111221211212111222211212111221111111111111111111111111111", "positions_angstrom": [[0.804, 3.884, 12.164], [3.743, 7.962, 6.417], [7.856, 7.813, 15.516], [6.683, 7.696, 8.312], [9.096, 6.057, 12.052], [1.189, 7.773, 9.755], [7.772, 7.937, 13.92], [2.72, 5.63, 9.474], [7.82, 4.75, 7.47], [2.595, 2.684, 7.746], [5.491, 1.182, 6.583], [1.333, 0.623, 14.655], [4.912, 5.258, 12.711], [6.295, 1.321, 12.665], [6.328, 9.84, 10.515], [7.615, 5.301, 8.988], [2.109, 6.927, 8.726], [10.08, 1.79, 8.583], [6.062, 6.707, 10.739], [6.416, 6.373, 9.196], [4.412, 10.348, 8.545], [3.906, 3.559, 8.066], [4.159, 0.345, 7.009], [9.956, 0.541, 12.738], [6.403, 7.253, 13.332], [9.396, 4.462, 7.307], [4.082, 2.748, 12.895], [4.357, 1.042, 10.891], [6.806, 7.455, 6.7], [1.114, 6.364, 7.594], [6.284, 1.548, 9.08], [2.072, 2.208, 9.183], [2.573, 7.153, 5.565], [4.028, 4.717, 9.187], [5.128, 5.672, 8.534], [0.3, 3.154, 10.802], [10.064, 7.944, 9.836], [6.64, 1.864, 7.514], [7.368, 5.939, 6.445], [2.32, 4.462, 12.141], [0.147, 1.411, 13.921], [10.309, 5.099, 12.444], [0.255, 10.072, 11.686], [9.496, 8.738, 6.772], [3.752, 9.564, 6.117], [1.523, 3.654, 7.073], [4.693, 1.313, 12.47], [0.64, 1.931, 9.8], [4.422, 4.007, 10.569], [0.493, 5.216, 5.377], [7.656, 5.279, 12.139], [6.892, 3.44, 7.237], [0.652, 2.829, 13.381], [9.544, 8.254, 8.333], [1.056, 6.641, 6.002], [9.368, 6.672, 10.563], [9.704, 9.166, 10.857], [0.88, 0.57, 10.598], [3.296, 7.754, 7.981], [2.926, 1.389, 6.856], [8.011, 1.134, 7.117], [1.4, 9.237, 12.437], [3.907, 4.133, 12.098], [10.473, 7.84, 5.82], [5.292, 7.533, 6.084], [9.605, 1.288, 7.089], [10.063, 10.273, 6.707], [5.341, 0.41, 9.767], [0.107, 3.94, 6.369], [7.954, 8.522, 6.23], [10.096, 2.412, 5.98], [6.228, 6.078, 12.233], [2.367, 9.274, 17.943], [8.915, 9.262, 21.486], [2.307, 4.111, 23.728], [9.026, 0.61, 25.109], [8.354, 7.856, 17.417], [5.025, 7.615, 23.534], [3.78, 0.612, 25.119], [6.44, 2.361, 24.009], [8.922, 5.875, 21.55], [2.116, 9.483, 20.129], [2.119, 2.307, 20.275], [10.277, 4.114, 23.523], [1.158, 7.624, 19.96], [10.276, 0.612, 23.527], [5.076, 2.365, 25.485], [6.113, 9.382, 21.862], [5.025, 0.615, 23.531], [1.193, 5.862, 24.009], [0.264, 1.833, 17.616], [6.208, 7.674, 19.99], [0.936, 2.295, 21.889], [10.274, 7.613, 23.524], [2.306, 7.614, 23.729], [11.581, 5.102, 15.405], [10.324, 2.364, 25.483], [7.884, 9.363, 25.533], [7.883, 5.858, 25.538], [7.381, 9.566, 20.117], [6.44, 9.362, 24.011], [9.036, 7.208, 13.193], [5.669, 4.698, 19.616], [2.633, 2.362, 25.544], [10.086, 7.574, 21.319], [10.008, 0.574, 21.444], [0.907, 4.058, 20.028], [2.634, 9.362, 25.544], [0.936, 9.38, 21.844], [3.778, 7.612, 25.121], [7.555, 0.612, 23.718], [5.026, 4.119, 23.534], [2.305, 0.612, 23.731], [3.633, 9.227, 21.415], [1.193, 2.361, 24.013], [6.166, 2.525, 21.801], [7.491, 5.831, 20.06], [6.208, 5.822, 21.828], [10.325, 9.358, 25.484], [9.029, 7.608, 25.11], [9.923, 4.062, 21.444], [7.882, 2.359, 25.532], [4.751, 0.615, 21.388], [4.808, 7.541, 21.434], [1.192, 9.361, 24.012], [2.147, 5.818, 20.169], [7.556, 4.112, 23.719], [3.786, 7.12, 19.518], [7.344, 9.292, 18.162], [3.433, 3.954, 19.722], [7.552, 7.61, 23.725], [3.778, 4.112, 25.12], [10.324, 5.859, 25.48], [9.028, 4.109, 25.108], [0.915, 5.878, 21.843], [8.942, 2.314, 21.873], [5.075, 5.862, 25.495], [5.832, 2.959, 17.64], [2.632, 5.862, 25.54], [4.794, 4.137, 21.439], [8.254, 3.919, 20.042], [7.058, 6.389, 17.996], [5.077, 9.364, 25.49], [6.438, 5.859, 24.016], [9.671, 9.863, 16.947], [11.035, 5.609, 16.904], [9.828, 4.572, 17.46], [8.893, 7.42, 19.549], [5.287, 6.953, 18.378], [4.607, 5.47, 17.233], [6.169, 0.746, 20.024], [2.835, 8.819, 15.18], [3.539, 9.358, 16.674], [8.636, 0.74, 19.948], [2.418, 10.024, 13.682], [9.475, 1.649, 15.07], [8.051, 1.547, 17.436], [3.586, 5.804, 21.658], [4.867, 8.316, 17.092], [9.51, 1.07, 16.799], [3.223, 3.093, 17.445], [1.877, 5.662, 18.025], [3.611, 2.404, 21.673], [4.105, 0.408, 16.518], [6.975, 10.259, 12.129], [4.056, 0.121, 13.356], [7.762, 9.48, 13.48], [7.566, 2.2, 20.524], [4.554, 3.937, 18.061], [3.367, 0.676, 19.847], [0.889, 0.605, 19.935], [10.343, 7.207, 16.835]]}, "run_times": ["melt and quench of 2 cells with the learned potential PET-MAD, 64 runs (172 atoms): 3,094 to 6,171 s each on 4 vCPUs (AMD EPYC, Intel Xeon).", "r²SCAN relaxation, 128 runs (172 atoms): 133 to 1,219 s each on 16 vCPUs (AMD EPYC, Intel Xeon).", "HSE06 single point, 4 runs (172 atoms): 680 to 1,584 s each on 16 vCPUs (AMD EPYC, Intel Xeon)."]}